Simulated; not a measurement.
{"formula": "InAl3Te4", "space_group": "P6_3mc", "property": "Seebeck coefficient against doping and temperature", "of": {"carriers": "holes"}, "method": {"name": "Boltzmann equation at a constant relaxation time, on r²SCAN's bands with spin–orbit coupling and without rVV10", "program": "The DFT code and BoltzTraP2 26.3.1", "known_error": "In our only tests with gaps over 1 eV in r²SCAN, on three oxides and TiCoSb, whose gaps reach 2.2 eV, it fell short of all 14 measured coefficients, typically by a third. Our checks add no k-points between the lines that a note describes, so a value can occasionally be off by several times what they show, above all where many bands cross near an edge, as in a supercell."}, "notes": ["Each mass is that of one parabolic band with as many holes and the same conductivity or Seebeck coefficient. Those are of the holes alone, and count the undoped crystal's own among them.", "The values without an axis are for grains of all orientations side by side.", "While one sign of carrier conducts, the coefficient depends on how the relaxation time changes with energy, and not on its length. The second set of values has scattering in proportion to the density of states, which in doped crystals missed measurements by more, nearly always falling short, and sometimes had the wrong sign.", "The highest power factor is sought among the dopings of 10¹⁷ to 10²¹ per cm³ that give the coefficient the carriers' own sign, and leave the Fermi level within 0.5 eV of the gap.", "Doping only moves the Fermi level in the static crystal's bands, which is crude at 10²¹ per cm³. Phonon drag and polarons are left out, and whether the crystal can be so doped or so heated isn't calculated.", "The remaining notes are on the crystal's structure and ground state.", "Without spin–orbit coupling, a narrow gap in r²SCAN+rVV10 of a compound of Sb, Te, Hg or Tl can be too wide as well as too narrow."], "caution": "Some of these results are doubtful; see the notes after them.", "values": {"net_doping_per_cm3": [1e+18, 1e+19, 1e+20, 1e+21], "seebeck_coefficient_microvolt_per_K": {"300 K": [406, 215, null, 9], "600 K": [493, 298, 124, 27], "900 K": [496, 355, 175, 48]}, "seebeck_coefficient_with_scattering_by_density_of_states_microvolt_per_K": {"300 K": [355, 167, null, -3], "600 K": [438, 243, null, 5], "900 K": [476, 293, 110, 14]}, "seebeck_coefficient_by_axis_microvolt_per_K": {"a": {"300 K": [415, 226, 86, 27], "600 K": [528, 333, 166, 52], "900 K": [456, 402, 222, 75]}, "c": {"300 K": [403, 212, null, null], "600 K": [480, null, null, null], "900 K": [null, null, null, null]}}, "conductivity_over_relaxation_time_1e18_per_ohm_m_s": {"300 K": [0.073, 0.72, null, null], "600 K": [0.061, 0.6, null, null], "900 K": [null, null, null, null]}, "conductivity_over_relaxation_time_by_axis_1e18_per_ohm_m_s": {"a": {"300 K": [0.027, 0.26, 2.6, 30], "600 K": [0.026, 0.26, 2.6, 29], "900 K": [0.031, 0.27, 2.7, 29]}, "c": {"300 K": [0.17, 1.6, null, null], "600 K": [0.13, null, null, null], "900 K": [null, null, null, null]}}, "undoped_seebeck_coefficient_microvolt_per_K": {"600 K": null, "900 K": null}, "undoped_seebeck_coefficient_with_scattering_by_density_of_states_microvolt_per_K": {"600 K": 593, "900 K": 385}, "undoped_seebeck_coefficient_by_axis_microvolt_per_K": {"a": {"600 K": -567, "900 K": -404}, "c": {"600 K": null, "900 K": null}}, "undoped_conductivity_over_relaxation_time_1e18_per_ohm_m_s": {"600 K": 0.00046, "900 K": 0.02}, "undoped_conductivity_over_relaxation_time_by_axis_1e18_per_ohm_m_s": {"a": {"600 K": 0.0004, "900 K": 0.02}, "c": {"600 K": null, "900 K": null}}, "undoped_carriers_of_each_sign_per_cm3": {"600 K": 4000000000000000.0, "900 K": 2e+17}, "fermi_level_below_the_valence_band_top_eV": {"300 K": [-0.06, 0.01, 0.13, 0.47], "600 K": [-0.18, -0.05, 0.11, 0.47], "900 K": [-0.32, -0.14, 0.07, 0.46]}, "conductivity_mass_in_electron_masses": {"300 K": [0.38, 0.39, null, null], "600 K": [0.46, 0.47, null, null], "900 K": [null, null, null, null]}, "seebeck_mass_in_electron_masses": {"300 K": [0.51, 0.51, null, null], "600 K": [0.5, 0.5, 0.51, 0.46], "900 K": [0.53, 0.53, 0.56, 0.54]}, "highest_power_factor_over_relaxation_time_1e10_W_per_m_K2_s": {"300 K": null, "600 K": null, "900 K": null}, "doping_at_that_power_factor_per_cm3": {"300 K": null, "600 K": null, "900 K": null}, "seebeck_coefficient_at_that_power_factor_microvolt_per_K": {"300 K": null, "600 K": null, "900 K": null}, "with_a_coefficient_of_at_least_100_microvolt_per_K": {"highest_power_factor_over_relaxation_time_1e10_W_per_m_K2_s": {"600 K": null}, "doping_at_that_power_factor_per_cm3": {"600 K": null}, "seebeck_coefficient_at_that_power_factor_microvolt_per_K": {"600 K": null}}, "gap_of_these_bands_eV": 1.0}, "structure": {"cell": {"a": 4.131, "c": 34.981}, "sites": [["In", "2a", 0, 0, 0], ["Al", "2a", 0, 0, 0.0758], ["Al", "2b", "1/3", "2/3", 0.2494], ["Al", "2b", "1/3", "2/3", 0.3227], ["Te", "2a", 0, 0, 0.2138], ["Te", "2a", 0, 0, 0.3581], ["Te", "2b", "1/3", "2/3", 0.1113], ["Te", "2b", "1/3", "2/3", 0.9576]], "relaxed_in": "r²SCAN+rVV10", "starting_structure": "a calculated one, made by putting other elements into a structure from the Materials Project or the Crystallography Open Database and relaxing it with the learned potential PET-OMat"}, "ground_state": {"method": "r²SCAN+rVV10", "program": "dft", "energy_above_hull_meV_per_atom": 15, "magnetic_order": "none"}, "notes_on_the_results": {"notes": ["The undoped crystal's own electrons and holes change the coefficient by 10 μV/K or more up to 10¹⁸ per cm³ at 900 K, and the second set's often at heavier doping and lower temperature too. Those values hang on the gap, and on giving electrons and holes the same relaxation time. r²SCAN usually makes a gap too narrow. HSE06 gives these bands a gap of 1.27 eV.", "The bands have a gap of 1.00 eV, against a gap of 1.10 eV without spin–orbit coupling.", "The sums count the calculated bands' states within 1.2 eV of the band edges, with BoltzTraP2's limit on the Fermi function's argument (fd._FD_XMAX) set to 60. For the second set, our script finds the mean squared velocity at each energy in bins of 0.005 meV, on up to eight randomly shifted k-meshes.", "BoltzTraP2 interpolated the bands from 229 k-points that symmetry leaves distinct, and misses further points near the edges by about 4 meV. The crystal's lattice planes lie up to 35.0 Å apart, so each k-point near a band edge was put on a line of 16 across the zone, at right angles to those planes. As a check, the sums were repeated with lines of half as many, and with a Fourier series that is smoother from one line to the next, each time with other random shifts. That changes the given tables of Seebeck coefficients and conductivities by 5% or less, with a coefficient's size taken as at least 86 μV/K and at most 500. Any that it changes by over 5%, or doesn't give, is null, as is an axis's coefficient wherever its conductivity is. So is any mass or power factor that rests on one, or itself changes by over 10%, or whose best doping isn't settled. A Seebeck mass is also null where the coefficient is under 10 μV/K in size.", "The undoped values hang on the gap, and the coefficient above all on the assumption that electrons and holes have the same relaxation time. At 600 K they hold only for a perfect crystal, since a real one's defects can outnumber so few carriers. At 300 K so few carriers cross the gap that they aren't given."]}, "run_times": {"this_property": ["r²SCAN single point, 2 runs (16 atoms): 15 s (36 k-points) and 34 s (162 k-points) on 4 vCPUs (AMD EPYC).", "r²SCAN single point with band energies (16 atoms, 36 k-points, bands at 33 k-points): 12 s on 16 vCPUs (AMD EPYC).", "r²SCAN single point with band energies (16 atoms, 36 k-points, bands at 12 k-points): 22 s on 4 vCPUs (AMD EPYC).", "r²SCAN+SOC single point with band energies, 3 runs (16 atoms, 36 k-points): from 30 s (bands at 13 k-points) to 2.9 min (bands at 74 k-points) on 16 vCPUs (Intel Xeon), summing to 4.2 min.", "r²SCAN+SOC single point with band energies (16 atoms, 36 k-points, bands at 164 k-points): 9.3 min on 16 vCPUs (Intel Xeon).", "BoltzTraP2, band interpolation and Boltzmann transport, 3 runs (16 atoms, 34 bands): from 23 s (129 irreducible k-points) to 2.0 min (229 irreducible k-points) on 4 vCPUs (AMD EPYC), summing to 4.1 min.", "Together these used 4.0 vCPU-hours."]}}